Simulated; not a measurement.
{"formula": "SrLaAgS3", "space_group": "Pnma", "property": "effective masses", "method": {"name": "r²SCAN+rVV10 without spin–orbit coupling or phonons, as the bare bands' conductivity masses, averaged over each edge's carriers at 300 K", "program": "The DFT code and BoltzTraP2 26.3.1", "known_error": "In our tests against HSE06 with spin–orbit coupling, r²SCAN's mean masses were 8% off for the electrons of 12 semiconductors and 13% off for the holes of nine, which were mostly too light."}, "notes": ["A carrier's mass is the harmonic mean over directions.", "The distance to the next band is the least at one k-point, among the states within 0.1 eV of the edge.", "The remaining notes are on the crystal's structure and ground state.", "r²SCAN+rVV10 puts Cu's and Ag's filled d levels too high, so such a compound's gap is typically 0.6 to 1.1 eV too narrow, and can close."], "values": {"electron_mass_mₑ": 0.96, "electron_masses_by_direction_mₑ": {"along b": 0.58, "along c": 1.4, "along a": 1.5}, "electron_density_of_states_mass_mₑ": 1.1, "effective_density_of_conduction_states_at_300_K_per_cm3": 2.8e+19, "conduction_bottom_at": "Γ", "distance_to_the_next_conduction_band_eV": 0.13, "hole_mass_mₑ": 1.4, "hole_masses_by_direction_mₑ": {"along c": 0.86, "along b": 1.4, "along a": 3.4}, "hole_density_of_states_mass_mₑ": 1.5, "effective_density_of_valence_states_at_300_K_per_cm3": 4.8e+19, "valence_top_at": "Γ", "distance_to_the_next_valence_band_eV": 0.0}, "structure": {"cell": {"a": 10.84, "b": 4.144, "c": 13.128}, "sites": [["Ag", "4c", 0.2321, 0.25, 0.2268], ["Sr", "4c", 0.2919, 0.25, 0.5001], ["La", "4c", 0.0165, 0.25, 0.7303], ["S", "4c", 0.0418, 0.25, 0.1175], ["S", "4c", 0.2571, 0.25, 0.8388], ["S", "4c", 0.4009, 0.25, 0.0964]], "relaxed_in": "r²SCAN+rVV10", "starting_structure": "a calculated one from the Open Quantum Materials Database"}, "ground_state": {"method": "r²SCAN+rVV10", "program": "dft", "energy_above_hull_meV_per_atom": 37, "magnetic_order": "none"}, "run_times": {"this_property": ["r²SCAN+rVV10 single point with band energies, 6 runs (24 atoms, 20 k-points): from 16 s (bands at 28 k-points) to 71 s (bands at 320 k-points) on 16 vCPUs (AMD EPYC), summing to 4.5 min.", "BoltzTraP2, band interpolation and Boltzmann transport (24 atoms, 12 bands, 408 irreducible k-points): 11 s on 4 vCPUs (AMD EPYC).", "Together these used 73 vCPU-minutes."]}}